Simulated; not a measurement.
{"formula": "Sb16Se21S3", "space_group": "P-1", "property": "orbital make-up of the electronic states", "method": {"name": "r²SCAN+rVV10, with Löwdin's projections of the states", "program": "our DFT code", "known_error": "In our tests on 61 crystals, our DFT code and VASP agreed within 0.05 eV on a centre and 1 point on a share nine times in ten, but another choice of orbitals often changes a share by 10 to 60% of itself, and typically moves a centre by 0.1 eV, or by 0.3 for an early metal's d and 0.7 for a metal's p."}, "notes": ["Our DFT code projects the states on free atoms' orbitals, made orthogonal by Löwdin's method, and our own script averages over energy, so counts and shares are approximate.", "A shell's centre is the mean energy of the middle 80% of its filled states, over all its element's atoms, and its marks are the means around their 10% and 90% points. Its count includes its share of the bonds, so a formally empty shell has one too.", "Energies are from the valence-band top, and states are counted down to −17 eV. A shell may have gaps between its marks, so its centre is a mean and needn't be a level. Weight in a distant band can pull a mark far out, and the centre too.", "The shares of the highest filled and the lowest empty state are means over any states that are degenerate with them. Those within 0.3 eV can differ, since a flatter band nearby can outweigh that state.", "The rest of the states lies in shells that aren't named, such as most elements' outer s, or in no orbital, as between the atoms.", "These states are calculated without spin–orbit coupling, which would split Sb 5p and Se 4p.", "The remaining notes are on the crystal's structure and ground state.", "Without spin–orbit coupling, a narrow gap in r²SCAN+rVV10 of a compound of Sb, Te, Hg or Tl can be too wide as well as too narrow."], "values": {"filled_shells": {"Sb 5s": {"electrons_per_atom": 1.9, "centre_eV": -8.31, "lower_mark_eV": -12.7, "upper_mark_eV": -1.5}, "Sb 5p": {"electrons_per_atom": 2.5, "centre_eV": null, "lower_mark_eV": null, "upper_mark_eV": -1.5}, "Se 4p": {"electrons_per_atom": 4.5, "centre_eV": -2.47, "lower_mark_eV": -5.9, "upper_mark_eV": -0.6}, "S 3p": {"electrons_per_atom": 4.6, "centre_eV": -2.78, "lower_mark_eV": -6.2, "upper_mark_eV": -0.8}}, "shares_within_0.3_eV_of_the_valence_band_top_percent": {"Se 4p": 72, "Sb 5s": 13, "Sb 5p": 7, "S 3p": 5, "the rest": 2}, "shares_within_0.3_eV_of_the_conduction_band_bottom_percent": {"Sb 5p": 60, "Se 4p": 20, "Sb 5s": 3, "S 3p": 2, "the rest": 14}, "shares_of_the_highest_filled_state_percent": {"Se 4p": 74, "Sb 5s": 14, "Sb 5p": 7, "S 3p": 2, "the rest": 3}, "shares_of_the_lowest_empty_state_percent": {"Sb 5p": 58, "Se 4p": 18, "Sb 5s": 5, "S 3p": 1, "the rest": 18}}, "structure": {"cell": {"a": 14.046, "b": 14.048, "c": 14.379, "alpha": 108.29, "beta": 108.12, "gamma": 111.15}, "sites": [["Sb", "2i", 0.0374, 0.3669, 0.0291], ["Sb", "2i", 0.1047, 0.6399, 0.361], ["Sb", "2i", 0.1174, 0.1548, 0.1432], ["Sb", "2i", 0.1166, 0.2883, 0.5305], ["Sb", "2i", 0.1318, 0.0984, 0.8561], ["Sb", "2i", 0.1358, 0.9582, 0.4696], ["Sb", "2i", 0.155, 0.6147, 0.6472], ["Sb", "2i", 0.2123, 0.8844, 0.9696], ["Sb", "2i", 0.2896, 0.6173, 0.032], ["Sb", "2i", 0.3429, 0.8817, 0.358], ["Sb", "2i", 0.3628, 0.3984, 0.1414], ["Sb", "2i", 0.3682, 0.5397, 0.5307], ["Sb", "2i", 0.3833, 0.2131, 0.4689], ["Sb", "2i", 0.3842, 0.3445, 0.8531], ["Sb", "2i", 0.4035, 0.8698, 0.6456], ["Sb", "2i", 0.4604, 0.133, 0.97], ["Se", "2i", 0.0305, 0.9, 0.054], ["Se", "2i", 0.053, 0.8621, 0.7908], ["Se", "2i", 0.0972, 0.1549, 0.6286], ["Se", "2i", 0.0987, 0.6536, 0.8735], ["Se", "2i", 0.1016, 0.4743, 0.447], ["Se", "2i", 0.1381, 0.4453, 0.7101], ["Se", "2i", 0.148, 0.7811, 0.5556], ["Se", "2i", 0.1538, 0.0962, 0.3726], ["Se", "2i", 0.1534, 0.6006, 0.1298], ["Se", "2i", 0.1952, 0.3899, 0.2097], ["Se", "2i", 0.2206, 0.3514, 0.9453], ["Se", "2i", 0.3025, 0.1098, 0.7896], ["Se", "2i", 0.3459, 0.8998, 0.871], ["Se", "2i", 0.3509, 0.4056, 0.6268], ["Se", "2i", 0.3623, 0.0532, 0.2909], ["Se", "2i", 0.3904, 0.6977, 0.7104], ["Se", "2i", 0.3989, 0.3458, 0.369], ["Se", "2i", 0.4028, 0.0328, 0.5559], ["Se", "2i", 0.4059, 0.8506, 0.1272], ["Se", "2i", 0.4451, 0.638, 0.2116], ["Se", "2i", 0.4721, 0.6016, 0.9486], ["S", "2i", 0.1203, 0.8086, 0.3025], ["S", "2i", 0.2683, 0.1525, 0.0448], ["S", "2i", 0.3462, 0.7323, 0.4548]], "relaxed_in": "r²SCAN+rVV10", "starting_structure": "an ordered model of a disordered alloy, made by putting other elements into a structure from the Materials Project or the Crystallography Open Database and relaxing it with the learned potential PET-OMat"}, "ground_state": {"method": "r²SCAN+rVV10", "program": "our DFT code", "energy_above_hull_meV_per_atom": 2, "magnetic_order": "none"}, "notes_on_the_results": {"notes": ["Part of Sb 5p lies far down, among the s bands, which pull its lower mark down to −11.0 eV, and can pull its centre too, which comes out at −3.97 eV, so neither is given as a value."]}, "run_times": {"this_property": ["Our DFT code, r²SCAN+rVV10 single point with density of states (80 atoms, 3×3×3 k-mesh, 5×5×5 k-mesh for the density of states): 37 min on 16 vCPUs (AMD EPYC)."]}}